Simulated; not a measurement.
{"formula": "Fe3Co4Al", "space_group": "P4/mmm", "property": "electric field gradients and quadrupole couplings", "method": {"name": "r²SCAN", "program": "dft", "known_error": "In our tests on 74 crystals, none a known magnet or with a U, 83 quadrupole couplings lay typically 10% from the measured ones, but small ones can be far off, and in four salts with nearly degenerate d orbitals Fe's Mössbauer splittings were mostly 1.6 to 3 times too large."}, "notes": ["The gradients are for atoms at rest. Vzz is the tensor's principal value of largest size. A coupling is the size of eQVzz/h, for the isotope's tabulated quadrupole moment Q (Stone, IAEA, INDC(NDS)-0833, 2021). A site's number counts its element's sites in the structure's order.", "The gradients are those of the magnetic state, whose order, uneven filling of the orbitals or slight distortion can give a site a gradient or an asymmetry that the structure's symmetry forbids. Where it makes a site's atoms differ, the largest is given. An NQR line leaves out the hyperfine field of that order, which would split it.", "The remaining notes are on the crystal's structure and ground state.", "r²SCAN can give a metal moments that are too large, or that the real one lacks, and can choose the wrong order."], "caution": "Some of these results are doubtful; see the notes after them.", "structure": {"cell": {"a": 4.013, "c": 5.683}, "sites": [["Fe", "1a", 0, 0, 0], ["Fe", "1b", 0, 0, 0.5], ["Fe", "1c", 0.5, 0.5, 0], ["Co", "4i", 0, 0.5, 0.2445], ["Al", "1d", 0.5, 0.5, 0.5]], "relaxed_in": "r²SCAN", "starting_structure": "a calculated one from the Alexandria database"}, "values": {"sites": {"Fe1": {"Vzz_1e21_V_per_m2": -0.2, "asymmetry": 0.0}, "Fe2": {"Vzz_1e21_V_per_m2": -1.28, "asymmetry": 0.0}, "Fe3": {"Vzz_1e21_V_per_m2": 1.41, "asymmetry": 0.0}, "Co": {"Vzz_1e21_V_per_m2": 0.11, "asymmetry": 0.35, "isotope": "59Co", "quadrupole_coupling_size_MHz": 1.13, "highest_NQR_line_MHz": 0.239}, "Al": {"Vzz_1e21_V_per_m2": 0.06, "asymmetry": 0.0, "Vzz_axis": "along c", "isotope": "27Al", "quadrupole_coupling_size_MHz": 0.205, "highest_NQR_line_MHz": 0.062}}}, "ground_state": {"method": "r²SCAN", "program": "dft", "energy_above_hull_meV_per_atom": 0, "magnetic_order": "ferromagnetic"}, "notes_on_the_results": {"notes": ["By Löwdin's projections, Al's p orbital along the axis of Vzz holds 0.96 electrons, and the two across it 0.98 each on average. These counts move charge from anions to cations, so they compare only between sites with like neighbours, and to about 0.03 electron. In our tests an imbalance of under 0.2 electron followed the gradient poorly.", "At Fe1, Fe2, Fe3 and Co, a coarser mesh of k-points may change the gradient by up to a quarter, or by 0.04 × 10²¹ V/m² where it is small."]}, "run_times": {"this_property": ["r²SCAN single point with electric field gradients, 2 runs (8 atoms, spin-polarised): 29 s (1,936 k-points) and 55 s (4,000 k-points) on 16 vCPUs (AMD EPYC).", "r²SCAN single point (8 atoms, 864 k-points, spin-polarised): 58 s on 4 vCPUs (AMD EPYC).", "Together these used 26 vCPU-minutes."]}}